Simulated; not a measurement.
{"series": "A free film of a compound in the phase tetragonal (P4₂/nmc) with (101) faces, 6 layers of cations thick, at its crystal's own lattice, bare, doped with 1 × (1 Ta for the host's cation and 1 N for O) in the cell", "what_changes": "the compound", "about": "These values are gathered from the members' own records, and the series may have further members that aren't given here. A pair of members is compared in the methods that have both. The methods disagree on it if two put it in opposite orders, each by more than any stated margin, and it's otherwise too close to tell if one is within that margin. Signs are counted likewise. A percentage is null where the mean size is within the margin. Agreement between methods doesn't show that they're right.", "quantities": [{"quantity": "the segregation energy from the middle to the top layer, in eV for each atom of the first-named dopant", "methods_and_checks": ["Single points, in VASP unless another code is named, on r²SCAN+rVV10 structures that the learned potential PET-MAD searched, at 0 K with static nuclei. One-shot HSE06 is HSE06's energy and levels on r²SCAN+rVV10's orbitals, without self-consistency. Each member is in the lowest form that was found to keep its phase and its dopants' depth, and their sites in those needn't be alike. r²SCAN+rVV10's segregation energies, against 4 estimated from annealed surfaces (Y in ZrO2 and Al2O3, Ca in MgO and Mg in Al2O3): 143% off on average (our mark is 50%), and 3 are too large in size; 4 of 4 have the right sign. This missed our marks. Their trends across dopants, and the solution energies, are unchecked. A search with twice the effort, from another seed, found a lower form, by over 0.05 eV a cell, in 3 of 35 of the dopants' depths that keep their phase. The largest gain was 1.05 eV a cell, or 70% of their mean solution energy."], "members": [{"member": "HfO2", "note": "Its record lists doubts.", "r²SCAN+rVV10": -0.319, "r²SCAN": -0.396, "PBEsol": -0.403, "LDA": -0.381, "one-shot HSE06": -0.494}, {"member": "ZrO2", "r²SCAN+rVV10": -0.232, "r²SCAN": -0.261, "PBEsol": -0.275, "LDA": -0.272, "one-shot HSE06": -0.303}, {"member": "Hf0.5Zr0.5O2", "note": "Its record lists doubts.", "r²SCAN+rVV10": -0.366, "r²SCAN": -0.433, "PBEsol": -0.434, "LDA": -0.372, "one-shot HSE06": -0.503}], "agreement": {"margin": 0.03, "all methods": {"on_each_member's_sign": {"agree": 3, "disagree": 0}, "on_each_pair's_order": {"agree": 2, "disagree": 0, "too_close_to_tell": 1}}, "r²SCAN against r²SCAN+rVV10": {"on_each_member's_sign": {"agree": 3, "disagree": 0}, "on_each_pair's_order": {"agree": 3, "disagree": 0}, "mean_difference": -0.0577, "mean_absolute_difference_as_percent_of_the_mean_size": 18.9, "mean_absolute_difference_in_changes_between_members_as_percent_of_their_mean_size": 35.8}, "PBEsol against r²SCAN+rVV10": {"on_each_member's_sign": {"agree": 3, "disagree": 0}, "on_each_pair's_order": {"agree": 3, "disagree": 0}, "mean_difference": -0.065, "mean_absolute_difference_as_percent_of_the_mean_size": 21.3, "mean_absolute_difference_in_changes_between_members_as_percent_of_their_mean_size": 30.6}, "LDA against r²SCAN+rVV10": {"on_each_member's_sign": {"agree": 3, "disagree": 0}, "on_each_pair's_order": {"agree": 2, "disagree": 0, "too_close_to_tell": 1}, "mean_difference": -0.036, "mean_absolute_difference_as_percent_of_the_mean_size": 11.8, "mean_absolute_difference_in_changes_between_members_as_percent_of_their_mean_size": 41.8}, "one-shot HSE06 against r²SCAN+rVV10": {"on_each_member's_sign": {"agree": 3, "disagree": 0}, "on_each_pair's_order": {"agree": 2, "disagree": 0, "too_close_to_tell": 1}, "mean_difference": -0.128, "mean_absolute_difference_as_percent_of_the_mean_size": 41.8, "mean_absolute_difference_in_changes_between_members_as_percent_of_their_mean_size": 77.6}}}, {"quantity": "the segregation energy from the middle to the second layer, in eV for each atom of the first-named dopant", "methods_and_checks": ["Single points, in VASP unless another code is named, on r²SCAN+rVV10 structures that the learned potential PET-MAD searched, at 0 K with static nuclei. One-shot HSE06 is HSE06's energy and levels on r²SCAN+rVV10's orbitals, without self-consistency. Each member is in the lowest form that was found to keep its phase and its dopants' depth, and their sites in those needn't be alike. r²SCAN+rVV10's segregation energies, against 4 estimated from annealed surfaces (Y in ZrO2 and Al2O3, Ca in MgO and Mg in Al2O3): 143% off on average (our mark is 50%), and 3 are too large in size; 4 of 4 have the right sign. This missed our marks. Their trends across dopants, and the solution energies, are unchecked. A search with twice the effort, from another seed, found a lower form, by over 0.05 eV a cell, in 3 of 35 of the dopants' depths that keep their phase. The largest gain was 1.05 eV a cell, or 70% of their mean solution energy."], "members": [{"member": "HfO2", "note": "Its record lists doubts.", "r²SCAN+rVV10": -0.094, "r²SCAN": -0.096, "PBEsol": -0.119, "LDA": -0.14, "one-shot HSE06": -0.129}, {"member": "ZrO2", "r²SCAN+rVV10": -0.149, "r²SCAN": -0.208, "PBEsol": -0.184, "LDA": -0.082, "one-shot HSE06": -0.316}, {"member": "Hf0.5Zr0.5O2", "note": "Its record lists doubts.", "r²SCAN+rVV10": -0.326, "r²SCAN": -0.393, "PBEsol": -0.29, "LDA": -0.16, "one-shot HSE06": -0.439}], "agreement": {"margin": 0.03, "all methods": {"on_each_member's_sign": {"agree": 3, "disagree": 0}, "on_each_pair's_order": {"agree": 1, "disagree": 1, "too_close_to_tell": 1}}, "r²SCAN against r²SCAN+rVV10": {"on_each_member's_sign": {"agree": 3, "disagree": 0}, "on_each_pair's_order": {"agree": 3, "disagree": 0}, "mean_difference": -0.0427, "mean_absolute_difference_as_percent_of_the_mean_size": 22.5, "mean_absolute_difference_in_changes_between_members_as_percent_of_their_mean_size": 28.0}, "PBEsol against r²SCAN+rVV10": {"on_each_member's_sign": {"agree": 3, "disagree": 0}, "on_each_pair's_order": {"agree": 3, "disagree": 0}, "mean_difference": -0.008, "mean_absolute_difference_as_percent_of_the_mean_size": 16.9, "mean_absolute_difference_in_changes_between_members_as_percent_of_their_mean_size": 30.6}, "LDA against r²SCAN+rVV10": {"on_each_member's_sign": {"agree": 3, "disagree": 0}, "on_each_pair's_order": {"agree": 1, "disagree": 1, "too_close_to_tell": 1}, "mean_difference": 0.0623, "mean_absolute_difference_as_percent_of_the_mean_size": 49.0, "mean_absolute_difference_in_changes_between_members_as_percent_of_their_mean_size": 91.4}, "one-shot HSE06 against r²SCAN+rVV10": {"on_each_member's_sign": {"agree": 3, "disagree": 0}, "on_each_pair's_order": {"agree": 3, "disagree": 0}, "mean_difference": -0.105, "mean_absolute_difference_as_percent_of_the_mean_size": 55.4, "mean_absolute_difference_in_changes_between_members_as_percent_of_their_mean_size": 56.9}}}, {"quantity": "the segregation energy from the second to the top layer, in eV for each atom of the first-named dopant", "methods_and_checks": ["Single points, in VASP unless another code is named, on r²SCAN+rVV10 structures that the learned potential PET-MAD searched, at 0 K with static nuclei. One-shot HSE06 is HSE06's energy and levels on r²SCAN+rVV10's orbitals, without self-consistency. Each member is in the lowest form that was found to keep its phase and its dopants' depth, and their sites in those needn't be alike. r²SCAN+rVV10's segregation energies, against 4 estimated from annealed surfaces (Y in ZrO2 and Al2O3, Ca in MgO and Mg in Al2O3): 143% off on average (our mark is 50%), and 3 are too large in size; 4 of 4 have the right sign. This missed our marks. Their trends across dopants, and the solution energies, are unchecked. A search with twice the effort, from another seed, found a lower form, by over 0.05 eV a cell, in 3 of 35 of the dopants' depths that keep their phase. The largest gain was 1.05 eV a cell, or 70% of their mean solution energy."], "members": [{"member": "HfO2", "note": "Its record lists doubts.", "r²SCAN+rVV10": -0.224, "r²SCAN": -0.3, "PBEsol": -0.284, "LDA": -0.241, "one-shot HSE06": -0.365}, {"member": "ZrO2", "r²SCAN+rVV10": -0.083, "r²SCAN": -0.053, "PBEsol": -0.091, "LDA": -0.19, "one-shot HSE06": 0.013}, {"member": "Hf0.5Zr0.5O2", "note": "Its record lists doubts.", "r²SCAN+rVV10": -0.04, "r²SCAN": -0.04, "PBEsol": -0.144, "LDA": -0.212, "one-shot HSE06": -0.065}], "agreement": {"margin": 0.03, "all methods": {"on_each_member's_sign": {"agree": 2, "disagree": 0, "too_close_to_tell": 1}, "on_each_pair's_order": {"agree": 1, "disagree": 1, "too_close_to_tell": 1}}, "r²SCAN against r²SCAN+rVV10": {"on_each_member's_sign": {"agree": 3, "disagree": 0}, "on_each_pair's_order": {"agree": 2, "disagree": 0, "too_close_to_tell": 1}, "mean_difference": -0.0153, "mean_absolute_difference_as_percent_of_the_mean_size": 30.5, "mean_absolute_difference_in_changes_between_members_as_percent_of_their_mean_size": 57.6}, "PBEsol against r²SCAN+rVV10": {"on_each_member's_sign": {"agree": 3, "disagree": 0}, "on_each_pair's_order": {"agree": 2, "disagree": 1}, "mean_difference": -0.0573, "mean_absolute_difference_as_percent_of_the_mean_size": 49.6, "mean_absolute_difference_in_changes_between_members_as_percent_of_their_mean_size": 52.2}, "LDA against r²SCAN+rVV10": {"on_each_member's_sign": {"agree": 3, "disagree": 0}, "on_each_pair's_order": {"agree": 1, "disagree": 0, "too_close_to_tell": 2}, "mean_difference": -0.0987, "mean_absolute_difference_as_percent_of_the_mean_size": 85.3, "mean_absolute_difference_in_changes_between_members_as_percent_of_their_mean_size": 84.2}, "one-shot HSE06 against r²SCAN+rVV10": {"on_each_member's_sign": {"agree": 2, "disagree": 0, "too_close_to_tell": 1}, "on_each_pair's_order": {"agree": 2, "disagree": 1}, "mean_difference": -0.0233, "mean_absolute_difference_as_percent_of_the_mean_size": 75.5, "mean_absolute_difference_in_changes_between_members_as_percent_of_their_mean_size": 128.8}}}, {"quantity": "the solution energy in the middle, against the dopants' and the host's own compounds, in eV for each atom of the first-named dopant", "methods_and_checks": ["Single points, in VASP unless another code is named, on r²SCAN+rVV10 structures that the learned potential PET-MAD searched, at 0 K with static nuclei. One-shot HSE06 is HSE06's energy and levels on r²SCAN+rVV10's orbitals, without self-consistency. Each member is in the lowest form that was found to keep its phase and its dopants' depth, and their sites in those needn't be alike. r²SCAN+rVV10's segregation energies, against 4 estimated from annealed surfaces (Y in ZrO2 and Al2O3, Ca in MgO and Mg in Al2O3): 143% off on average (our mark is 50%), and 3 are too large in size; 4 of 4 have the right sign. This missed our marks. Their trends across dopants, and the solution energies, are unchecked. A search with twice the effort, from another seed, found a lower form, by over 0.05 eV a cell, in 3 of 35 of the dopants' depths that keep their phase. The largest gain was 1.05 eV a cell, or 70% of their mean solution energy."], "members": [{"member": "HfO2", "note": "Its record lists doubts.", "r²SCAN+rVV10": 0.658, "r²SCAN": 0.622, "PBEsol": 0.665, "LDA": 0.746, "one-shot HSE06": 0.663}, {"member": "ZrO2", "r²SCAN+rVV10": 0.667, "r²SCAN": 0.628, "PBEsol": 0.676, "LDA": 0.76, "one-shot HSE06": 0.675}, {"member": "Hf0.5Zr0.5O2", "note": "Its record lists doubts.", "r²SCAN+rVV10": 0.599, "r²SCAN": 0.545, "PBEsol": 0.588, "LDA": 0.658, "one-shot HSE06": 0.543}], "agreement": {"margin": 0.03, "all methods": {"on_each_member's_sign": {"agree": 3, "disagree": 0}, "on_each_pair's_order": {"agree": 2, "disagree": 0, "too_close_to_tell": 1}}, "r²SCAN against r²SCAN+rVV10": {"on_each_member's_sign": {"agree": 3, "disagree": 0}, "on_each_pair's_order": {"agree": 2, "disagree": 0, "too_close_to_tell": 1}, "mean_difference": -0.043, "mean_absolute_difference_as_percent_of_the_mean_size": 6.7, "mean_absolute_difference_in_changes_between_members_as_percent_of_their_mean_size": 26.5}, "PBEsol against r²SCAN+rVV10": {"on_each_member's_sign": {"agree": 3, "disagree": 0}, "on_each_pair's_order": {"agree": 2, "disagree": 0, "too_close_to_tell": 1}, "mean_difference": 0.00167, "mean_absolute_difference_as_percent_of_the_mean_size": 1.4, "mean_absolute_difference_in_changes_between_members_as_percent_of_their_mean_size": 29.4}, "LDA against r²SCAN+rVV10": {"on_each_member's_sign": {"agree": 3, "disagree": 0}, "on_each_pair's_order": {"agree": 2, "disagree": 0, "too_close_to_tell": 1}, "mean_difference": 0.08, "mean_absolute_difference_as_percent_of_the_mean_size": 12.5, "mean_absolute_difference_in_changes_between_members_as_percent_of_their_mean_size": 50.0}, "one-shot HSE06 against r²SCAN+rVV10": {"on_each_member's_sign": {"agree": 3, "disagree": 0}, "on_each_pair's_order": {"agree": 2, "disagree": 0, "too_close_to_tell": 1}, "mean_difference": -0.0143, "mean_absolute_difference_as_percent_of_the_mean_size": 3.6, "mean_absolute_difference_in_changes_between_members_as_percent_of_their_mean_size": 94.1}}}, {"quantity": "the solution energy in the top layer, against the dopants' and the host's own compounds, in eV for each atom of the first-named dopant", "methods_and_checks": ["Single points, in VASP unless another code is named, on r²SCAN+rVV10 structures that the learned potential PET-MAD searched, at 0 K with static nuclei. One-shot HSE06 is HSE06's energy and levels on r²SCAN+rVV10's orbitals, without self-consistency. Each member is in the lowest form that was found to keep its phase and its dopants' depth, and their sites in those needn't be alike. r²SCAN+rVV10's segregation energies, against 4 estimated from annealed surfaces (Y in ZrO2 and Al2O3, Ca in MgO and Mg in Al2O3): 143% off on average (our mark is 50%), and 3 are too large in size; 4 of 4 have the right sign. This missed our marks. Their trends across dopants, and the solution energies, are unchecked. A search with twice the effort, from another seed, found a lower form, by over 0.05 eV a cell, in 3 of 35 of the dopants' depths that keep their phase. The largest gain was 1.05 eV a cell, or 70% of their mean solution energy."], "members": [{"member": "HfO2", "note": "Its record lists doubts.", "r²SCAN+rVV10": 0.339, "r²SCAN": 0.226, "PBEsol": 0.262, "LDA": 0.365, "one-shot HSE06": 0.169}, {"member": "ZrO2", "r²SCAN+rVV10": 0.435, "r²SCAN": 0.367, "PBEsol": 0.401, "LDA": 0.489, "one-shot HSE06": 0.372}, {"member": "Hf0.5Zr0.5O2", "note": "Its record lists doubts.", "r²SCAN+rVV10": 0.233, "r²SCAN": 0.112, "PBEsol": 0.154, "LDA": 0.285, "one-shot HSE06": 0.039}], "agreement": {"margin": 0.03, "all methods": {"on_each_member's_sign": {"agree": 3, "disagree": 0}, "on_each_pair's_order": {"agree": 3, "disagree": 0}}, "r²SCAN against r²SCAN+rVV10": {"on_each_member's_sign": {"agree": 3, "disagree": 0}, "on_each_pair's_order": {"agree": 3, "disagree": 0}, "mean_difference": -0.101, "mean_absolute_difference_as_percent_of_the_mean_size": 30.0, "mean_absolute_difference_in_changes_between_members_as_percent_of_their_mean_size": 26.2}, "PBEsol against r²SCAN+rVV10": {"on_each_member's_sign": {"agree": 3, "disagree": 0}, "on_each_pair's_order": {"agree": 3, "disagree": 0}, "mean_difference": -0.0633, "mean_absolute_difference_as_percent_of_the_mean_size": 18.9, "mean_absolute_difference_in_changes_between_members_as_percent_of_their_mean_size": 22.3}, "LDA against r²SCAN+rVV10": {"on_each_member's_sign": {"agree": 3, "disagree": 0}, "on_each_pair's_order": {"agree": 3, "disagree": 0}, "mean_difference": 0.044, "mean_absolute_difference_as_percent_of_the_mean_size": 13.1, "mean_absolute_difference_in_changes_between_members_as_percent_of_their_mean_size": 13.9}, "one-shot HSE06 against r²SCAN+rVV10": {"on_each_member's_sign": {"agree": 3, "disagree": 0}, "on_each_pair's_order": {"agree": 3, "disagree": 0}, "mean_difference": -0.142, "mean_absolute_difference_as_percent_of_the_mean_size": 42.4, "mean_absolute_difference_in_changes_between_members_as_percent_of_their_mean_size": 64.9}}}, {"quantity": "the change in the top's vacuum level over the bottom's, with the dopants in the top layer, in eV", "methods_and_checks": ["Single points, in VASP unless another code is named, on r²SCAN+rVV10 structures that the learned potential PET-MAD searched, at 0 K with static nuclei. One-shot HSE06 is HSE06's energy and levels on r²SCAN+rVV10's orbitals, without self-consistency. Each member is in the lowest form that was found to keep its phase and its dopants' depth, and their sites in those needn't be alike. It hasn't been checked against measurements. A search with twice the effort, from another seed, found a lower form, by over 0.05 eV a cell, in 3 of 35 of the dopants' depths that keep their phase. The largest gain was 1.05 eV a cell, or 70% of their mean solution energy. A doped film often has several nearly tied forms, and which is lowest can change the vacuum's step by 1 eV, or as much as its whole size."], "members": [{"member": "HfO2", "note": "Its record lists doubts.", "r²SCAN+rVV10": 0.07, "r²SCAN": 0.08, "PBEsol": 0.06, "LDA": 0.06}, {"member": "ZrO2", "r²SCAN+rVV10": -0.1, "r²SCAN": -0.1, "PBEsol": -0.09, "LDA": -0.09}, {"member": "Hf0.5Zr0.5O2", "note": "Its record lists doubts.", "r²SCAN+rVV10": 0.26, "r²SCAN": 0.26, "PBEsol": 0.23, "LDA": 0.22}], "agreement": {"margin": 0.05, "all methods": {"on_each_member's_sign": {"agree": 3, "disagree": 0}, "on_each_pair's_order": {"agree": 3, "disagree": 0}}, "r²SCAN against r²SCAN+rVV10": {"on_each_member's_sign": {"agree": 3, "disagree": 0}, "on_each_pair's_order": {"agree": 3, "disagree": 0}, "mean_difference": 0.00333, "mean_absolute_difference_as_percent_of_the_mean_size": 2.3, "mean_absolute_difference_in_changes_between_members_as_percent_of_their_mean_size": 2.8}, "PBEsol against r²SCAN+rVV10": {"on_each_member's_sign": {"agree": 3, "disagree": 0}, "on_each_pair's_order": {"agree": 3, "disagree": 0}, "mean_difference": -0.01, "mean_absolute_difference_as_percent_of_the_mean_size": 11.6, "mean_absolute_difference_in_changes_between_members_as_percent_of_their_mean_size": 11.1}, "LDA against r²SCAN+rVV10": {"on_each_member's_sign": {"agree": 3, "disagree": 0}, "on_each_pair's_order": {"agree": 3, "disagree": 0}, "mean_difference": -0.0133, "mean_absolute_difference_as_percent_of_the_mean_size": 14.0, "mean_absolute_difference_in_changes_between_members_as_percent_of_their_mean_size": 13.9}}}]}